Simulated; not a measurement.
{"case": "B in place of Si at the interface of Ti₃SiC₂(0001) on 4H-SiC(0001)", "method": "The results below are calculated by density functional theory, and not measured. Each follows the name of its functional. The learned potential PET-MAD relaxed 71 starting structures. From its lowest and displacements of the best, r²SCAN in our DFT code (PAW, 500 eV, Gaussian smearing of 0.1 eV) relaxed 16 to 0.02 eV/Å on a shifted 4×4 k-mesh, and gave the listed sites' values on 8×8. The slab has a dipole correction. Its two ends are held, at the distance that PET-MAD's relaxation or else the clean cell gave, unless r²SCAN's stress across it was over 0.3 GPa and so reset that. HSE06, also in our DFT code, ran on the whole cell at r²SCAN's structures. Its value is its difference from r²SCAN on 5×5, added to r²SCAN's. Taking that on 4×4 instead moves the energies and shifts that are given by up to 0.02 eV. For 4 of HSE06's sites our DFT code warned that a state with a gap or unpaired electrons might lie lower, which wasn't pursued. Band edges are the bulk crystal's in the same functional, placed in the cell by the potential at its atoms. For the lower density, only each region's lowest site, and any undistorted rival of a distorted one, were relaxed again by r²SCAN in a wider cell, with spin where they had it and values on 3×3. The meshes leave a change of under about 0.03 eV between the densities unresolved. A site has spin only where a moment is given. Nothing has spin–orbit coupling.", "check_against_measurements": "Too few measurements were found to check this method on compounds: r²SCAN missed 5 measured shifts of the barrier, all but one by hydrogen at an unknown density, by 0.06 eV (root mean square), against 0.14 eV for guessing no change. At contacts on Si and Ge the same method failed its checks of both segregation energies and shifts. No measurement tested a segregation or partition energy at a contact on a compound, which site is lowest, the barriers themselves, or any value in HSE06 or at the lower density.", "numerical_checks": "In 24 cases at contacts, r²SCAN single points in VASP came within 0.08 eV of our DFT code's for one segregation energy each and any shift, and a finer k-mesh moved those by up to 0.04 eV. A longer search found no lower site for that energy but for a form of Se in Si that only a dense sheet can take. A slab thinner by a fifth moved four dopants' energies at one contact by up to 0.07 eV from the semiconductor's interior and 0.13 eV from the metal's.", "limits": "This is one ordered interface at 0 K, with one dopant atom in each cell. It has no steps, dislocations, vacancies, clusters or second phases, which can dominate a real sample, and nothing tests whether so much of the dopant would dissolve.", "interface": "Calculated figures here are r²SCAN's, unless another method is named. Ti₃SiC₂ (MAX phase, space group P6_3/mmc, with a = 3.07 and c = 17.68 Å before straining) is laid with its (0001) face on 4H-SiC(0001), and its [1 0 −1 0] direction along the semiconductor's [1 0 −1 0]. The semiconductor has r²SCAN's own lattice, and the contact is strained to fit it, by +0.3% both along that direction and across it. This orientation was picked because it fits a small cell, and needn't be the one in which a real film grows. The 4H-SiC ends in a plane of 4 Si. The next plane has 4 Ti, and the one over it 4 C. The bonds from the semiconductor to the contact, up to 1.2 times the sum of the covalent radii, are 12 Si–Ti of 2.72 Å and 4 C–Ti of 2.70 Å. The contact's interior is taken around its first Si plane, and so has only the Ti sites next to Si. The slab has 23 Å of the semiconductor under 16 Å of the contact. The contact's far face is held on the strained crystal's sites, and is covered by 4 hydrogen atoms, since it turned magnetic when bare. Hydrogen closes every bond of the semiconductor's far face. A thick or doped crystal would screen the semiconductor's polarisation, but this slab doesn't, so an electron's energy falls by 0.024 eV for each Å of depth. The learned potential PET-MAD searched over where the contact begins and how the two lie, and r²SCAN relaxed 3 of its lowest structures. The lowest of those was taken, with chemical potentials in the middle of their range. Short anneals with that potential then found no lower arrangement of the same atoms. The search may have missed a lower structure, and kept only abrupt ones, so any mixing or further reaction of the two crystals is left out. The structure wasn't compared with a measured one.", "definitions": "The segregation energy is that of the cell with B on the lowest site found at the interface, less that with it on the lowest found in one side's interior, both in place of Si. It is negative where the dopant prefers the interface, which reaches from about 3.8 Å under the boundary to 4.1 Å over it. The boundary is the height at which 4H-SiC, below, meets Ti₃SiC₂. The energies in sites count from that lowest site at the interface. Every cell is neutral and has one dopant, so in an interior too the dopants form a sheet. Its carriers can pass to the other side, 1 to 2 nm away, so that reference isn't a bulk crystal's at a set Fermi level. The shift is the doped cell's barrier for electrons less the clean cell's, from the electrostatic potential at the deep atoms of each side, so that it includes any band bending in the first 1 to 2 nm. The barrier for holes changes by as much the other way. A barrier lies between the Fermi level and a band edge of bulk 4H-SiC, and is negative where the Fermi level is in that band. It wasn't tried in place of C or Ti or as an interstitial, where it may lie lower.", "warnings": ["Inside 4H-SiC the dopant trades some charge with Ti₃SiC₂, which lowers that reference by an amount that depends on its depth and density.", "Some of these results are doubtful; see the notes after them."], "dopant_density_in_1e14_per_cm2": 3.05, "segregation_energy_eV": {"from the interior of 4H-SiC": {"r2SCAN": -1.82, "HSE06": -2.04}, "from the interior of Ti₃SiC₂": {"r2SCAN": -1.11, "HSE06": -1.21}}, "electron_barrier_shift_eV": {"r2SCAN": -0.1, "HSE06": -0.08}, "lowest_site_at_the_interface": {"relaxed_in": "r2SCAN", "place": "the first atomic layer of 4H-SiC", "sort": "in place of Si", "height_over_the_boundary_A": -1.1, "neighbours": "3 C at 1.71 Å and 3 Ti at 2.69 Å", "replaces_atom": 48}, "partition_energy_eV": {"inside Ti₃SiC₂ less inside 4H-SiC": {"r2SCAN": -0.72, "HSE06": -0.82}}, "barriers_eV": {"r2SCAN": {"clean": {"for electrons": 1.03, "for holes": 1.57}, "doped": {"for electrons": 0.93, "for holes": 1.67}}, "HSE06": {"clean": {"for electrons": 1.17, "for holes": 1.96}, "doped": {"for electrons": 1.09, "for holes": 2.04}}}, "at_a_lower_density_in_r2SCAN": {"dopant_density_in_1e14_per_cm2": 0.76, "segregation_energy_eV": {"from the interior of 4H-SiC": -0.91, "from the interior of Ti₃SiC₂": -0.99}, "electron_barrier_shift_eV": 0.0, "neighbours_at_the_interface": "3 C at 1.69 Å and 3 Ti at 2.75 Å"}, "sites": [{"relaxed_in": "r2SCAN", "place": "the interior of 4H-SiC", "sort": "in place of Si", "height_over_the_boundary_A": -13.6, "neighbours": "4 C at 1.72 to 1.82 Å", "replaces_atom": 38, "counts_as_the_interface": false, "energy_eV": {"r2SCAN": 1.94}, "raises_the_upper_ends_levels_against_the_lowers_by_eV": {"r2SCAN": -2.02}}, {"relaxed_in": "r2SCAN", "place": "the interior of 4H-SiC", "sort": "in place of Si", "height_over_the_boundary_A": -11.1, "neighbours": "4 C at 1.74 to 1.80 Å", "replaces_atom": 40, "counts_as_the_interface": false, "energy_eV": {"r2SCAN": 1.82, "HSE06": 2.04}, "raises_the_upper_ends_levels_against_the_lowers_by_eV": {"r2SCAN": -1.94}}, {"relaxed_in": "r2SCAN", "place": "the fifth atomic layer of 4H-SiC", "sort": "in place of Si", "height_over_the_boundary_A": -6.1, "neighbours": "4 C at 1.77 to 1.82 Å", "replaces_atom": 44, "counts_as_the_interface": false, "energy_eV": {"r2SCAN": 1.38}, "raises_the_upper_ends_levels_against_the_lowers_by_eV": {"r2SCAN": -1.74}}, {"relaxed_in": "r2SCAN", "place": "the third atomic layer of 4H-SiC", "sort": "in place of Si", "height_over_the_boundary_A": -3.6, "neighbours": "4 C at 1.76 to 1.81 Å", "replaces_atom": 46, "counts_as_the_interface": true, "energy_eV": {"r2SCAN": 0.98, "HSE06": 1.01}, "electron_barrier_shift_eV": {"r2SCAN": 0.96, "HSE06": 1.1}}, {"relaxed_in": "r2SCAN", "place": "the first atomic layer of 4H-SiC", "sort": "in place of Si", "height_over_the_boundary_A": -1.1, "neighbours": "3 C at 1.71 Å and 3 Ti at 2.69 Å", "replaces_atom": 48, "counts_as_the_interface": true, "energy_eV": {"r2SCAN": 0.0, "HSE06": 0.0}, "electron_barrier_shift_eV": {"r2SCAN": -0.1, "HSE06": -0.08}}, {"relaxed_in": "r2SCAN", "place": "the interior of Ti₃SiC₂", "sort": "in place of Si", "height_over_the_boundary_A": 7.8, "neighbours": "2 Si at 2.26 to 2.27 Å and 4 Ti at 2.45 to 2.49 Å", "replaces_atom": 106, "moved_off_that_site_A": 1.0, "counts_as_the_interface": false, "energy_eV": {"r2SCAN": 1.12}}, {"relaxed_in": "r2SCAN", "place": "the interior of Ti₃SiC₂", "sort": "in place of Si", "height_over_the_boundary_A": 7.8, "neighbours": "2 Si at 2.20 Å and 4 Ti at 2.47 to 2.49 Å", "replaces_atom": 106, "moved_off_that_site_A": 1.1, "counts_as_the_interface": false, "energy_eV": {"r2SCAN": 1.11, "HSE06": 1.21}}], "change_in_an_electrons_potential_energy": {"about": "In r²SCAN, with the dopant on that lowest site: the median over the other atoms in slices of 4 Å, against the deep atoms of 4H-SiC.", "height_over_the_boundary_A": [-24, -22, -18, -14, -10, -6, -2, 2, 6, 10, 13, 17], "eV": [-0.01, 0.0, 0.0, 0.0, 0.0, 0.01, -0.02, 0.1, 0.11, 0.11, 0.1, 0.1]}, "structures": {"about": "Cartesian positions in Å, both relaxed in r²SCAN. The doped one has the lowest site at the interface, and began from PET-MAD's relaxed structure. Atoms count from 1.", "cell": [[6.1552, 0.0, 0.0], [-3.0776, 5.3306, 0.0], [0.0, 0.0, 56.535]], "boundary_z": 31.9, "held_atoms": [1, 2, 9, 10, 17, 18, 25, 26, 33, 34, 35, 36, 109, 110, 116, 117, 123, 124, 130, 131, 133, 134, 135, 136], "clean": ["C -0.002 3.566 7.616", "Si 1.537 4.454 8.207", "C 1.536 4.454 10.091", "Si -0.002 0.012 10.726", "C -0.003 0.012 12.617", "Si 1.536 4.454 13.245", "C 1.536 4.454 15.129", "Si -0.003 3.566 15.763", "C 1.537 0.900 7.616", "Si 3.075 1.789 8.207", "C 3.075 1.789 10.091", "Si -1.541 2.677 10.726", "C -1.541 2.677 12.617", "Si 3.075 1.789 13.245", "C 3.075 1.789 15.129", "Si 1.536 0.900 15.763", "C 3.075 3.566 7.616", "Si -1.541 4.454 8.207", "C -1.541 4.454 10.091", "Si 3.075 0.012 10.726", "C 3.075 0.012 12.617", "Si -1.541 4.454 13.245", "C -1.541 4.454 15.129", "Si 3.075 3.565 15.763", "C 4.614 0.900 7.616", "Si -0.002 1.789 8.207", "C -0.002 1.789 10.091", "Si 1.536 2.677 10.726", "C 1.536 2.677 12.617", "Si -0.003 1.789 13.245", "C -0.003 1.789 15.129", "Si 4.614 0.900 15.763", "H -0.002 3.566 6.517", "H 1.537 0.900 6.517", "H 3.075 3.566 6.517", "H 4.614 0.900 6.517", "C -0.003 3.565 17.654", "Si 1.536 4.454 18.282", "C 1.536 4.454 20.166", "Si -0.003 0.011 20.800", "C -0.002 0.011 22.691", "Si 1.537 4.453 23.319", "C 1.537 4.453 25.203", "Si -0.002 3.565 25.838", "C -0.001 3.564 27.730", "Si 1.538 4.453 28.356", "C 1.538 4.452 30.233", "Si 0.000 0.010 30.877", "C 1.536 0.900 17.654", "Si 3.075 1.788 18.282", "C 3.075 1.788 20.166", "Si -1.541 2.677 20.800", "C -1.541 2.676 22.691", "Si 3.075 1.788 23.319", "C 3.076 1.788 25.203", "Si 1.537 0.899 25.838", "C 1.538 0.899 27.730", "Si 3.077 1.787 28.355", "C 3.077 1.787 30.232", "Si -1.539 2.675 30.877", "C 3.075 3.565 17.654", "Si -1.542 4.454 18.281", "C -1.541 4.454 20.166", "Si 3.075 0.011 20.800", "C 3.075 0.011 22.691", "Si -1.541 4.453 23.319", "C -1.541 4.453 25.203", "Si 3.076 3.565 25.838", "C 3.076 3.564 27.730", "Si -1.540 4.453 28.356", "C -1.539 4.452 30.233", "Si 3.077 0.010 30.877", "C 4.614 0.900 17.654", "Si -0.003 1.788 18.282", "C -0.003 1.788 20.166", "Si 1.536 2.677 20.801", "C 1.536 2.676 22.691", "Si -0.002 1.788 23.319", "C -0.002 1.788 25.203", "Si 4.615 0.899 25.838", "C 4.615 0.899 27.730", "Si -0.001 1.787 28.355", "C 0.000 1.787 30.232", "Si 1.538 2.675 30.877", "Ti 0.002 0.009 35.308", "Ti 3.081 3.563 37.697", "Ti -1.539 4.452 32.931", "C -1.536 4.451 36.610", "C 3.080 3.563 34.055", "Ti -1.537 2.675 35.308", "Ti 4.619 0.898 37.697", "Ti 0.000 1.787 32.931", "C 0.003 1.786 36.610", "C 4.619 0.898 34.055", "Ti 3.080 0.009 35.308", "Ti 0.003 3.563 37.697", "Ti 1.539 4.452 32.931", "C 1.542 4.451 36.610", "C 0.002 3.563 34.055", "Ti 1.541 2.675 35.308", "Ti 1.542 0.898 37.697", "Ti 3.078 1.787 32.931", "C 3.080 1.786 36.610", "C 1.541 0.898 34.055", "Ti 3.086 3.561 41.746", "Si 0.005 0.009 39.733", "C -1.529 4.449 42.856", "Ti 0.011 0.006 44.130", "Ti -1.525 4.447 46.520", "Si 0.014 0.005 48.549", "C 3.089 3.560 45.419", "Ti 4.625 0.896 41.746", "Si -1.534 2.674 39.733", "C 0.010 1.784 42.856", "Ti -1.528 2.672 44.130", "Ti 0.014 1.782 46.520", "Si -1.525 2.670 48.549", "C 4.628 0.894 45.419", "Ti 0.008 3.561 41.746", "Si 3.082 0.009 39.733", "C 1.548 4.449 42.856", "Ti 3.088 0.006 44.130", "Ti 1.553 4.447 46.520", "Si 3.092 0.005 48.549", "C 0.011 3.560 45.419", "Ti 1.547 0.896 41.746", "Si 1.544 2.674 39.733", "C 3.087 1.784 42.856", "Ti 1.550 2.672 44.130", "Ti 3.092 1.782 46.520", "Si 1.553 2.670 48.549", "C 1.550 0.894 45.419", "H 0.014 0.005 50.035", "H -1.525 2.670 50.035", "H 3.092 0.005 50.035", "H 1.552 2.670 50.035"], "doped": ["C -0.002 3.566 7.810", "Si 1.537 4.454 8.400", "C 1.538 4.453 10.286", "Si -0.001 0.011 10.922", "C 0.000 0.011 12.814", "Si 1.538 4.453 13.443", "C 1.539 4.452 15.329", "Si 0.001 3.564 15.964", "C 1.537 0.900 7.810", "Si 3.075 1.789 8.400", "C 3.076 1.788 10.286", "Si -1.540 2.676 10.922", "C -1.539 2.676 12.814", "Si 3.077 1.787 13.443", "C 3.078 1.787 15.329", "Si 1.539 0.898 15.964", "C 3.075 3.566 7.810", "Si -1.541 4.454 8.400", "C -1.540 4.453 10.286", "Si 3.076 0.011 10.922", "C 3.077 0.011 12.814", "Si -1.539 4.453 13.443", "C -1.538 4.452 15.329", "Si 3.078 3.564 15.964", "C 4.614 0.900 7.810", "Si -0.002 1.789 8.400", "C -0.001 1.788 10.286", "Si 1.538 2.677 10.922", "C 1.538 2.676 12.814", "Si 0.000 1.788 13.443", "C 0.001 1.787 15.329", "Si 4.617 0.898 15.964", "H -0.002 3.566 6.710", "H 1.537 0.900 6.710", "H 3.075 3.566 6.710", "H 4.614 0.900 6.710", "C 0.002 3.563 17.857", "Si 1.541 4.452 18.485", "C 1.542 4.451 20.371", "Si 0.003 0.009 21.008", "C 0.003 0.008 22.902", "Si 1.541 4.449 23.527", "C 1.541 4.449 25.413", "Si 0.004 3.562 26.063", "C 0.005 3.561 27.974", "Si 1.559 4.458 28.578", "C 1.646 4.508 30.465", "B 0.006 0.007 30.880", "C 1.540 0.898 17.857", "Si 3.079 1.786 18.485", "C 3.080 1.786 20.371", "Si -1.536 2.674 21.006", "C -1.535 2.674 22.898", "Si 3.081 1.785 23.525", "C 3.082 1.785 25.410", "Si 1.541 0.895 26.042", "C 1.542 0.895 27.930", "Si 3.083 1.785 28.527", "C 3.084 1.784 30.397", "Si -1.536 2.671 30.992", "C 3.079 3.563 17.857", "Si -1.537 4.451 18.485", "C -1.536 4.451 20.371", "Si 3.080 0.009 21.006", "C 3.081 0.008 22.897", "Si -1.533 4.449 23.527", "C -1.532 4.449 25.413", "Si 3.082 3.564 26.042", "C 3.083 3.564 27.930", "Si -1.548 4.458 28.578", "C -1.634 4.508 30.465", "Si 3.084 0.011 30.992", "C 4.618 0.898 17.857", "Si 0.002 1.786 18.485", "C 0.003 1.785 20.371", "Si 1.542 2.674 21.006", "C 1.542 2.674 22.897", "Si 0.004 1.787 23.527", "C 0.004 1.788 25.413", "Si 4.623 0.895 26.042", "C 4.624 0.895 27.930", "Si 0.005 1.768 28.578", "C 0.006 1.668 30.465", "Si 1.548 2.671 30.992", "Ti 0.008 0.007 35.312", "Ti 3.087 3.560 37.692", "Ti -1.549 4.459 32.916", "C -1.531 4.449 36.603", "C 3.085 3.565 34.050", "Ti -1.525 2.675 35.314", "Ti 4.626 0.894 37.693", "Ti 0.006 1.766 32.916", "C 0.008 1.783 36.604", "C 4.628 0.893 34.050", "Ti 3.086 0.000 35.314", "Ti 0.009 3.560 37.696", "Ti 1.561 4.459 32.916", "C 1.547 4.449 36.604", "C 0.007 3.561 34.035", "Ti 1.541 2.676 35.313", "Ti 1.548 0.895 37.692", "Ti 3.084 1.784 32.968", "C 3.086 1.783 36.603", "C 1.542 0.893 34.050", "Ti 3.088 3.561 41.748", "Si 0.011 0.006 39.732", "C -1.527 4.448 42.858", "Ti 0.012 0.006 44.129", "Ti -1.525 4.447 46.520", "Si 0.014 0.005 48.549", "C 3.090 3.560 45.420", "Ti 4.627 0.895 41.747", "Si -1.534 2.674 39.731", "C 0.011 1.783 42.857", "Ti -1.527 2.671 44.129", "Ti 0.014 1.782 46.520", "Si -1.525 2.670 48.549", "C 4.629 0.894 45.420", "Ti 0.010 3.561 41.745", "Si 3.083 0.010 39.732", "C 1.550 4.448 42.857", "Ti 3.090 0.006 44.129", "Ti 1.553 4.447 46.520", "Si 3.092 0.005 48.549", "C 0.012 3.560 45.420", "Ti 1.549 0.895 41.748", "Si 1.551 2.671 39.731", "C 3.089 1.783 42.858", "Ti 1.551 2.671 44.129", "Ti 3.092 1.782 46.520", "Si 1.553 2.670 48.549", "C 1.551 0.894 45.420", "H 0.014 0.005 50.035", "H -1.525 2.670 50.035", "H 3.092 0.005 50.035", "H 1.552 2.670 50.035"]}, "notes_on_the_results": {"warnings": ["The clean cell has a built-in field, so its band edges are followed to the boundary, and in r²SCAN its barriers change by 0.02 eV for each Å by which that is placed differently.", "In r²SCAN a site about halfway to the interior of 4H-SiC differs from the like site there by −0.44 eV, so that reference depends on its depth or its neighbours.", "In r²SCAN the segregation energy from 4H-SiC changes by +0.91 eV at the lower density, so the main value isn't a lone dopant's."]}, "run_times": ["r²SCAN relaxation in our DFT code, 24 runs (136 atoms): 79 to 544 s each on 16 vCPUs (AMD EPYC).", "search of the dopant's sites with the learned potential PET-MAD (136 atoms): 182 s on 16 vCPUs (Intel Xeon).", "r²SCAN single point in our DFT code, 22 runs (136 atoms): 76 to 407 s each on 16 vCPUs (AMD EPYC).", "HSE06 single point in our DFT code, 10 runs (136 atoms): 162 to 342 s each on 32 vCPUs (AMD EPYC).", "r²SCAN relaxation in our DFT code, 4 runs (544 atoms): 137 to 943 s each on 32 vCPUs (AMD EPYC).", "r²SCAN single point in our DFT code, 4 runs (544 atoms): 354 to 652 s each on 32 vCPUs (AMD EPYC).", "r²SCAN band edges of a bulk crystal in our DFT code, 2 runs (8 atoms): 7 s each on 16 vCPUs (AMD EPYC).", "HSE06 band edges of a bulk crystal in our DFT code (8 atoms): 13 s on 16 vCPUs (AMD EPYC)."]}